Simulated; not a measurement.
{"film": "hydrogenated amorphous carbon (a-C:H) with 36% H", "guest": "Cu", "charge": "+1", "method": "Plane-wave PAW DFT in our DFT code, at Γ, in fixed periodic cells with one added atom of the guest. Many starts were proposed by a learned potential, and r²SCAN found every structure here, with a cutoff of 330 eV, coarse grids and a held total spin. Energies are single points at those structures, with a free spin and the program's search for lower electronic states, in r²SCAN, r²SCAN+rVV10 and PBEsol at 570 eV, and in HSE06 and DD-PBE0 at 510 eV. (The cutoffs are smooth, and the program's warnings quote their upper ends, 10% higher.) Another method may prefer another site, spin or path than r²SCAN's. DD-PBE0 is PBE0 with 1/ε∞ of exact exchange, here 0.27. A full shell with a wide gap was tested for a magnetic state only in r²SCAN. There is no spin–orbit coupling, and no thermal or zero-point term. A cell's highest filled and lowest empty Kohn–Sham levels are given where they lie at the guest, shifted for its images, which can put them outside the gap.", "cells": "The film is modelled by 5 periodic cells, with no surface, which were chosen from 12 for a low energy and a wide gap. Each was built from chosen groups, with no dangling bond, by Wooten, Winer and Weaire's bond switching on our own rough springs, at a chosen 1.75 g/cm³, so its chemistry is assumed, and a deposited film has more defects. The learned potential PET-MAD-S 1.6 then relaxed each, with or without a brief anneal, and kept whichever of 20 or more local disturbances lowered it, and r²SCAN+rVV10 relaxed it to zero stress. This record uses 2 of them.", "check_against_measurements": "This film and charge haven't been checked. In the method's main check, which it missed, singly charged ions' barriers in SiO₂ and As₂Se₃ were about a quarter too low. Six looser comparisons were from 56% too low to 31% too high, and four disputed or doubtful measurements were missed by factors of 2 to 9.", "known_errors": "Cells' barriers scatter by a median 21% of their mean. A missed chain leaves a barrier too high, and a missed site too low. Searched twice as hard from another seed, 11 barriers under 2.8 eV moved by a mean of 7% (37% at worst). Higher ones are usually too high: 11 moved by a mean of 12% (39% at worst), mostly downwards. The RPA, at r²SCAN's structures, differed from 113 full shells' barriers by a mean of 4%, and VASP's r²SCAN from 14 barriers by 1%. In cells four times as large, 9 barriers at charge +1 moved by a mean of 1.4%, and 3 other saddles weren't found again. Real films have rarer and deeper traps, and other defects, than a few small cells do.", "film_alone": {"atoms_in_a_cell": {"C": 96, "H": 54}, "density_g_per_cm3": 1.75, "r²SCAN_permittivity_at_Γ_as_a_median_of_three_cells": {"static": 3.82, "optical": 3.73}, "gap_at_Γ_eV": {"r²SCAN": 2.42, "r²SCAN+rVV10": 2.41, "PBEsol": 2.22, "HSE06": 3.15, "DD-PBE0": 4.03}}, "definitions": "A cell's barrier is the highest top on the lowest chain of hops found that takes the guest from its lowest site to a site at least 10 Å away, and counts from the lowest site. The search, in r²SCAN, pulled the guest from the low sites in many directions, ran elastic bands between some of them, converged the saddles that mattered, and relaxed to both sides of each. The other methods were run only at the first site and r²SCAN's one or two highest tops, so they can miss their own highest. It's that atom's own barrier, with no field and no other defect. The charge is the whole cell's, and the barrier has no correction for its images. The film's strain energy is that of its atoms as they stand, with the guest taken away, over the untouched film. Its lasting change compares the last site with the first, each emptied and relaxed. Two of the film's atoms count as bonded up to 0.33 Å over their covalent radii's sum, unless both are Si, Ge, B or P and they share two or more N, O or C neighbours. A bond is listed as broken or made only if their distance also changes by over 0.5 Å, and a metal's contacts with metals, Si or Ge aren't listed.", "this_charge's_mean_energy_over_the_stablest_at_mid-gap_eV": {"r²SCAN": 0.46, "HSE06": 0.31}, "mean_barrier_eV": {"r²SCAN": 2.15, "r²SCAN+rVV10": 2.17, "PBEsol": 2.16, "HSE06": 2.02, "DD-PBE0": 2.01}, "methods_spread_percent_of_r²SCAN's": 7, "methods_agree_on_the_cells'_order": true, "rates": {"about": "log₁₀ of the rate a second of such a move, from each method's mean barrier, with an assumed prefactor of 10¹³ a second, no field, and the film and the charge unchanged. An error of 0.2 eV is 1.5 powers of ten at 400 °C.", "100 °C": {"r²SCAN": -16.0, "r²SCAN+rVV10": -16.3, "PBEsol": -16.2, "HSE06": -14.3, "DD-PBE0": -14.1, "r²SCAN's_slowest_and_fastest_cells": [-17.9, -14.2]}, "400 °C": {"r²SCAN": -3.1, "r²SCAN+rVV10": -3.2, "PBEsol": -3.2, "HSE06": -2.1, "DD-PBE0": -2.0, "r²SCAN's_slowest_and_fastest_cells": [-4.2, -2.1]}}, "by_cell": {"cell 1": {"search": "166 pulls and 11 bands met 62 sites and 19 converged saddles, in 7,681 force calls, of which the last 3,875 gained little or nothing.", "barrier_eV": {"r²SCAN": 2.01, "r²SCAN+rVV10": 2.02, "PBEsol": 2.05, "HSE06": 1.88, "DD-PBE0": 1.87}, "r²SCAN": {"lowest_site": {"film's_bonds_changed": {"broken": {"C–H": 1}, "made": {"C–H": 1}}, "neighbours_Å": "C 2.01, C 2.06, C 2.12, C 2.14", "guest's_Bader_charge_e": 0.62, "cell's_moment_μB": 0, "lowest_empty_level": {"over_the_film's_valence_edge_eV": 0.42, "share_on_the_guest": 0.25}, "film's_strain_energy_eV": -0.88, "atoms_within_3.6_Å_of_the_guest_xyz": "C 0.24 -1.83 0.80; C 0.48 0.38 -1.96; C 1.11 -0.80 -1.62; C -0.61 -1.17 1.68; H -1.67 -1.17 1.41; H 1.27 -1.94 1.13; H 1.03 1.32 -1.97; H 0.92 2.43 0.43; C -0.14 -2.70 -0.43; C 0.24 -2.01 -1.87; H -1.66 2.44 0.23; C -0.70 0.16 -2.91; C 2.57 -0.98 -1.35; H 2.70 -1.50 -0.40; C -2.70 -0.25 -1.67; C -0.31 -0.83 3.09; C -0.93 -1.41 -2.78; C -2.18 -1.48 -1.93; C -2.03 0.73 -2.49; H 3.07 -0.02 -1.25; H -2.27 0.60 2.41; H 0.41 2.78 2.08; C 0.77 3.25 1.16; C -1.56 -3.17 -0.41; H -0.03 1.31 3.31"}, "highest_top": {"distance_from_the_lowest_site_Å": 5.4, "film's_bonds_changed_since_then": "none", "neighbours_Å": "C 2.07, H 2.10, C 2.19, H 2.22, C 2.26", "guest's_Bader_charge_e": 0.64, "cell's_moment_μB": 0, "lowest_empty_level": {"over_the_film's_valence_edge_eV": 0.03, "share_on_the_guest": 0.48}, "film's_strain_energy_eV": -0.87, "atoms_within_3.6_Å_of_the_guest_xyz": "C -0.38 -0.34 2.00; H 1.31 1.64 0.09; C -1.00 0.85 1.75; H -0.54 1.72 1.28; C 1.01 -0.74 1.88; H 1.02 -2.11 0.22; C 1.58 -1.57 0.99; C 2.15 2.15 -0.42; H -1.60 -2.33 1.26; H 2.48 1.51 -1.25; H -2.36 0.25 -2.20; H -2.96 -1.48 -0.01; C -1.15 -1.18 2.97; H 1.23 -0.33 -3.22; H -0.99 -3.34 -0.35; H 1.50 1.95 2.57; C 2.25 1.17 2.51; C 1.96 -0.23 2.97; H 3.57 -0.14 -0.18"}, "hops": [{"top_eV": 1.79, "neighbours_at_the_top_Å": "C 2.00, C 2.07", "next_site_eV": 0.83, "neighbours_there_Å": "C 1.98, C 2.00, C 2.15", "guest_moves_Å": 4.0, "film's_largest_move_Å": 0.6, "lesser_sites_passed": 1}, {"top_eV": 2.01, "neighbours_at_the_top_Å": "C 2.07, H 2.10, C 2.19, H 2.22, C 2.26", "next_site_eV": 1.35, "neighbours_there_Å": "H 1.75, H 2.01, C 2.02, C 2.06, H 2.12, C 2.57, C 2.61", "guest_moves_Å": 3.5, "film's_largest_move_Å": 0.6}, {"top_eV": 1.96, "neighbours_at_the_top_Å": "H 1.59, H 1.99, C 2.08, C 2.08", "next_site_eV": 1.43, "neighbours_there_Å": "H 1.79, C 2.02, H 2.07", "guest_moves_Å": 2.9, "film's_largest_move_Å": 0.8}, {"top_eV": 1.7, "neighbours_at_the_top_Å": "H 1.73, H 2.04", "next_site_eV": 0.43, "neighbours_there_Å": "C 2.02, C 2.06, C 2.06, C 2.17, C 2.31", "guest_moves_Å": 3.0, "film's_largest_move_Å": 1.1, "lesser_sites_passed": 2}, {"top_eV": 1.58, "neighbours_at_the_top_Å": "H 1.75, H 1.77, C 2.03", "next_site_eV": 1.07, "neighbours_there_Å": "H 1.80, C 2.02, C 2.07, H 2.16, C 2.63", "guest_moves_Å": 3.3, "film's_largest_move_Å": 0.8}], "film's_bonds_changed_at_the_end": "none", "lasting_change_in_the_film_eV": 0.0}}, "cell 2": {"search": "117 pulls and 8 bands met 35 sites and 9 converged saddles, in 5,416 force calls, of which the last 3,765 gained little or nothing.", "barrier_eV": {"r²SCAN": 2.29, "r²SCAN+rVV10": 2.32, "PBEsol": 2.26, "HSE06": 2.15, "DD-PBE0": 2.14}, "r²SCAN": {"lowest_site": {"film's_bonds_changed": "none", "neighbours_Å": "H 2.03, C 2.13, C 2.14, C 2.16, C 2.18, C 2.44", "guest's_Bader_charge_e": 0.6, "cell's_moment_μB": 0, "film's_strain_energy_eV": 0.22, "atoms_within_3.6_Å_of_the_guest_xyz": "H -1.13 -0.68 1.54; C 0.57 1.30 -1.59; C 0.98 -1.80 0.60; C 0.68 2.01 -0.39; C -0.17 -2.18 -0.09; C 2.27 -0.26 -0.87; H -2.42 -0.48 -0.58; C 1.57 0.29 -2.04; C 2.61 0.65 0.07; C 2.17 -1.78 -0.37; C -1.35 -1.70 1.94; C 0.24 -2.52 -1.45; C 2.09 2.07 0.21; C -1.33 -2.64 0.77; H -1.08 -0.27 -2.86; C -0.46 1.78 -2.57; C 1.13 -2.17 2.07; C -0.30 3.18 -0.22; H -0.19 2.69 1.82; C -1.68 2.73 -0.67; C 3.05 0.22 1.33; C 1.59 -2.50 -1.55; C -2.95 -1.42 -0.78; C -1.76 2.20 -1.89; H -3.23 0.21 1.39; C -0.18 -2.01 2.89; H -0.44 -2.68 -2.27"}, "highest_top": {"distance_from_the_lowest_site_Å": 8.5, "film's_bonds_changed_since_then": "none", "neighbours_Å": "H 1.68, H 1.81, H 1.87, H 1.90", "guest's_Bader_charge_e": 0.66, "cell's_moment_μB": 0, "film's_strain_energy_eV": 0.35, "atoms_within_3.6_Å_of_the_guest_xyz": "H -0.96 0.22 1.36; H 0.28 -1.77 0.26; H 0.75 1.69 0.28; H 0.69 -0.23 -1.76; C 0.44 0.86 -1.89; C 0.93 1.91 -0.81; C -0.67 -2.35 -0.05; C -1.67 -0.59 1.73; C -1.02 1.11 -2.07; C -1.88 -1.82 0.82; C -0.84 -2.27 -1.59; H -2.68 -1.54 0.12; C -1.99 0.21 -2.41; H -2.61 -0.04 1.74; H 1.05 0.67 2.92; H 3.02 0.97 0.53; H 2.68 0.20 -1.76; C -1.69 -1.30 -2.49; H -2.74 1.82 -0.72; C 0.12 3.15 -1.25; C 2.44 2.19 -1.08; C -1.22 2.63 -1.92; C -1.27 -0.82 3.20; C 1.42 1.27 -3.04"}, "hops": [{"top_eV": 1.93, "neighbours_at_the_top_Å": "H 1.78, H 1.86, H 1.89, C 2.49, C 2.52", "next_site_eV": 1.19, "neighbours_there_Å": "H 1.73, H 1.97, C 2.02, C 2.11, H 2.16", "guest_moves_Å": 8.5, "film's_largest_move_Å": 0.2, "lesser_sites_passed": 3}, {"top_eV": 2.29, "neighbours_at_the_top_Å": "H 1.68, H 1.81, H 1.87, H 1.90", "next_site_eV": 0.82, "neighbours_there_Å": "C 2.09, C 2.12, C 2.15", "guest_moves_Å": 5.1, "film's_largest_move_Å": 0.4}, {"top_eV": 1.6, "neighbours_at_the_top_Å": "C 2.02, C 2.05", "next_site_eV": 1.53, "neighbours_there_Å": "C 2.04, H 2.06, C 2.08, C 2.19", "guest_moves_Å": 3.0, "film's_largest_move_Å": 0.3, "lesser_sites_passed": 1}], "film's_bonds_changed_at_the_end": "none", "lasting_change_in_the_film_eV": 0.0}}}, "run_times": ["further relaxations at one charge, in r²SCAN at the searches' cutoff, in our DFT code, 2 runs (151 atoms): 68 to 85 s each on one H200.", "a stretch of the search for hops, in r²SCAN at the searches' cutoff, in our DFT code, 2 runs (151 atoms): 476 to 672 s each on one H200.", "bands that could complete a lower chain, in r²SCAN at the searches' cutoff, in our DFT code, 2 runs (151 atoms): 15 to 39 s each on one H100.", "single points in r²SCAN, with the search for lower states, in our DFT code, 6 runs (150 to 151 atoms): 132 to 516 s each on 8 vCPUs (AMD EPYC, Intel Xeon).", "single points in r²SCAN, then r²SCAN+rVV10, then PBEsol, with the search for lower states, in our DFT code, 5 runs (151 atoms): 111 to 174 s each on 8 vCPUs (AMD EPYC).", "single points in HSE06, then DD-PBE0, with the search for lower states, in our DFT code, 5 runs (151 atoms): 12 to 30 s each on one H200.", "relaxations of the film with the guest taken out, in r²SCAN at the searches' cutoff, in our DFT code, 2 runs (150 atoms): 157 to 171 s each on 4 vCPUs (AMD EPYC)."]}